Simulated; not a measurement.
{"formula": "Ag2Ga12Te19", "space_group": "P1", "property": "orbital make-up of the electronic states", "method": {"name": "r²SCAN+rVV10, with Löwdin's projections of the states", "program": "our DFT code", "known_error": "In our tests on 61 crystals, our DFT code and VASP agreed within 0.05 eV on a centre and 1 point on a share nine times in ten, but another choice of orbitals often changes a share by 10 to 60% of itself, and typically moves a centre by 0.1 eV, or by 0.3 for an early metal's d and 0.7 for a metal's p."}, "notes": ["Our DFT code projects the states on free atoms' orbitals, made orthogonal by Löwdin's method, and our own script averages over energy, so counts and shares are approximate.", "A shell's centre is the mean energy of the middle 80% of its filled states, over all its element's atoms, and its marks are the means around their 10% and 90% points. Its count includes its share of the bonds, so a formally empty shell has one too.", "Energies are from the valence-band top, and states are counted down to −12 eV, or −17 for Ga 4s, Ga 4p, Te 5s and Te 5p. A shell may have gaps between its marks, so its centre is a mean and needn't be a level. Weight in a distant band can pull a mark far out, and the centre too.", "The shares of the highest filled and the lowest empty state are means over any states that are degenerate with them. Those within 0.3 eV can differ, since a flatter band nearby can outweigh that state.", "The rest of the states lies in shells that aren't named, such as most elements' outer s, or in no orbital, as between the atoms. Most metals' empty p shells aren't projected on, so their neighbours' counts and shares take in part of that weight.", "These states are calculated without spin–orbit coupling, which would split Te 5p.", "The remaining notes are on the crystal's structure and ground state.", "r²SCAN+rVV10 puts Cu's and Ag's filled d levels too high, so such a compound's gap is typically 0.6 to 1.1 eV too narrow, and can close."], "values": {"filled_shells": {"Ag 4d": {"electrons_per_atom": 9.9, "centre_eV": -3.57, "lower_mark_eV": -4.2, "upper_mark_eV": -2.4}, "Ga 4s": {"electrons_per_atom": 1.2, "centre_eV": -7.11, "lower_mark_eV": -12.1, "upper_mark_eV": -4.1}, "Ga 4p": {"electrons_per_atom": 1.9, "centre_eV": null, "lower_mark_eV": null, "upper_mark_eV": -1.7}, "Te 5s": {"electrons_per_atom": 1.7, "centre_eV": -11.03, "lower_mark_eV": -12.5, "upper_mark_eV": -6.0}, "Te 5p": {"electrons_per_atom": 4.2, "centre_eV": -2.63, "lower_mark_eV": -5.7, "upper_mark_eV": -0.9}}, "shares_within_0.3_eV_of_the_valence_band_top_percent": {"Te 5p": 80, "Ag 4d": 12, "Ga 4p": 3, "Te 5s": 1, "Ga 4s": 1, "the rest": 2}, "shares_within_0.3_eV_of_the_conduction_band_bottom_percent": {"Te 5p": 43, "Ga 4s": 31, "Ga 4p": 15, "Te 5s": 4, "the rest": 6}, "shares_of_the_highest_filled_state_percent": {"Te 5p": 81, "Ag 4d": 11, "Ga 4p": 4, "Te 5s": 1, "Ga 4s": 1, "the rest": 2}, "shares_of_the_lowest_empty_state_percent": {"Te 5p": 43, "Ga 4s": 32, "Ga 4p": 15, "Te 5s": 4, "the rest": 5}}, "structure": {"cell": {"a": 10.175, "b": 10.136, "c": 10.51, "alpha": 90.47, "beta": 90.48, "gamma": 90.57}, "sites": [["Ag", "1a", 0, 0, 0], ["Ag", "1a", 0.3955, 0.7309, 0.2697], ["Ga", "1a", 0.0212, 0.5284, 0.7409], ["Ga", "1a", 0.1264, 0.543, 0.1063], ["Ga", "1a", 0.2589, 0.8246, 0.8311], ["Ga", "1a", 0.3461, 0.4406, 0.8221], ["Ga", "1a", 0.4414, 0.3719, 0.1574], ["Ga", "1a", 0.4993, 0.007, 0.6025], ["Ga", "1a", 0.5052, 0.0454, 0.2504], ["Ga", "1a", 0.5395, 0.1324, 0.8933], ["Ga", "1a", 0.8158, 0.2633, 0.1617], ["Ga", "1a", 0.8347, 0.9393, 0.3351], ["Ga", "1a", 0.9252, 0.8657, 0.666], ["Ga", "1a", 0.9377, 0.5382, 0.4027], ["Te", "1a", 0.0149, 0.7783, 0.4361], ["Te", "1a", 0.1165, 0.0196, 0.749], ["Te", "1a", 0.1177, 0.3667, 0.9204], ["Te", "1a", 0.1898, 0.7891, 0.0682], ["Te", "1a", 0.256, 0.6255, 0.6667], ["Te", "1a", 0.2707, 0.4829, 0.3066], ["Te", "1a", 0.3378, 0.9615, 0.4193], ["Te", "1a", 0.3539, 0.1394, 0.0651], ["Te", "1a", 0.4824, 0.2664, 0.6856], ["Te", "1a", 0.5144, 0.8777, 0.8171], ["Te", "1a", 0.525, 0.5236, 0.9798], ["Te", "1a", 0.6173, 0.276, 0.321], ["Te", "1a", 0.6527, 0.8481, 0.1824], ["Te", "1a", 0.7571, 0.037, 0.5602], ["Te", "1a", 0.7862, 0.1791, 0.9305], ["Te", "1a", 0.8458, 0.69, 0.8209], ["Te", "1a", 0.868, 0.5244, 0.166], ["Te", "1a", 0.9398, 0.3631, 0.5654], ["Te", "1a", 1.0023, 0.1173, 0.2516]], "relaxed_in": "r²SCAN+rVV10", "starting_structure": "a calculated one from the Alexandria database"}, "ground_state": {"method": "r²SCAN+rVV10", "program": "our DFT code", "energy_above_hull_meV_per_atom": 62, "magnetic_order": "none"}, "notes_on_the_results": {"notes": ["Part of Ga 4p lies far down, among the s bands, which pull its lower mark down to −11.6 eV, and can pull its centre too, which comes out at −5.03 eV, so neither is given as a value."]}, "run_times": {"this_property": ["Our DFT code, r²SCAN+rVV10 single point with density of states (33 atoms, 3×3×3 k-mesh, 6×6×6 k-mesh for the density of states): 32 min on 16 vCPUs (Intel Xeon)."]}}